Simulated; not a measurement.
{"material": "Pb(001) on Al-ended V₂AlC(0001) (211 MAX structure)", "family": "metal films on conducting carbides and nitrides", "design": {"metal": "Pb(001)", "substrate": "V2AlC(0001):Al"}, "interface": "Pb(001) on Al-ended V₂AlC(0001) (211 MAX structure)", "metal_structure": "fcc", "model": "A clean film on a clean face, at 0 K. It is strained to a common cell with at least six of its atoms to a layer, and never to a smaller one or a multiple of that, even where the two lattices match, so it usually meets the face at many different sites. The work of adhesion is the work to part them, or twice the metal's surface energy if that is less. The contact angle follows from it by the Young–Dupré equation.", "method": "r²SCAN+rVV10 with PAW at 450 eV, in the DFT code. The learned potential PET-MAD searched for the face's reconstruction and the film's placing, and DFT relaxed the lowest that it found, with the ceramic's lower half held and the film's outer layers rigid. There is no dipole correction. Each material's crystal and surface energy, and an insulator's band edges, were calculated once beforehand, and aren't among this design's timed runs.", "check_against_measurements": {"summary": "The work of adhesion was compared with published wetting, mostly read at second hand (Samsonov 1980, Xiao 1996, Nicholas 1998, Frage 2002, and others). Nearly all is of liquid drops, whose works were divided by 0.78, the median ratio of the liquids' measured tensions to the calculated surface energies. Only six pairs on these crystals were scored, too few for a verdict. Changes between Ag, Cu, Co and Ni on TiN were 0.89 J/m² off, against 1.68 for predicting none. The one change of substrate was 2.7 J/m² off, against a single doubtful angle for Co on ZrN, so the least change is supported only for a change of metal. On TiN and TiC, Ag, Cu, Co and Sn came out 0.5 to 1.2 J/m² too high. Pairs that reacted in the laboratory or were disputed were left out, though some are allowed here, such as Co on TiC. The angle was not scored, and the height is unchecked. Those six are all on the rock salt structure. Two that were found later, Cu on Mo₂C and Ag on Ti₂SnC, were missed by 0.1 and 0.2 J/m². The second was calculated to wet fully, so its value is just twice silver's surface energy. The other structures are unchecked, as are films of Sb, Bi and compounds.", "properties": {"work of adhesion": {"bar": "missed, with an error in a change of 1.30 J/m² where at most 0.45 was allowed, on 4 independent changes where 8 were needed", "least_change_taken_as_resolved": "1.5 J/m²"}}}, "warnings": ["This face's ending names its highest atoms, or an ionic crystal's highest cation, which needn't make up its whole outer plane."], "work_of_adhesion_J_per_m2": 0.93, "work_to_part_J_per_m2": 1.36, "work_to_part_before_sides_relax_J_per_m2": 1.49, "work_to_part_by_PET_MAD_J_per_m2": 0.97, "given_back_as_sides_relax_J_per_m2": {"film": 0.12, "ceramic": 0.0}, "contact_angle_degrees": 0, "metal_surface_energy_J_per_m2": 0.47, "ceramic_surface_energy_mean_of_both_faces_J_per_m2": 2.72, "first_layer_above_highest_ceramic_atom_angstrom": 2.58, "first_layer_to_nearest_ceramic_atom": {"Pb–Al": {"least_angstrom": 2.91, "mean_angstrom": 2.94, "film_atoms": 7, "film_atoms_near_the_least": 7, "near_means_within_angstrom": 0.35}, "Pb–V": {"least_angstrom": 4.65, "mean_angstrom": 4.79, "film_atoms": 7, "film_atoms_near_the_least": 7, "near_means_within_angstrom": 0.35}, "Pb–C": {"least_angstrom": 5.85, "mean_angstrom": 5.92, "film_atoms": 7, "film_atoms_near_the_least": 7, "near_means_within_angstrom": 0.35}}, "in_the_top_angstrom_of_a_cell_of_the_bare_face": "1 Al", "area_angstrom2": 86.2, "film_principal_strains": [0.0445, -0.0392], "angle_as_laid_between_film_shortest_in_plane_bond_and_face_shortest_repeat_degrees": 12.2, "k_mesh": [4, 2, 1], "crystals": ["V₂AlC is indexed in P63/mmc, with a = 2.880 Å, c = 13.098 Å, as DFT relaxed it. It started from the Materials Project's entry mp-1025497, which PET-MAD relaxed first."], "structure_relaxed_by_PET_MAD": {"cell_angstrom": [[5.76, 4.988, 0.0], [-5.76, 9.977, 0.0], [0.0, 0.0, 32.247]], "elements": ["Al", "Al", "Al", "Al", "Al", "Al", "Al", "Al", "Al", "Al", "Al", "Al", "V", "V", "V", "V", "V", "V", "V", "V", "V", "V", "V", "V", "C", "C", "C", "C", "C", "C", "C", "C", "C", "C", "C", "C", "V", "V", "V", "V", "V", "V", "V", "V", "V", "V", "V", "V", "Al", "Al", "Al", "Al", "Al", "Al", "Al", "Al", "Al", "Al", "Al", "Al", "V", "V", "V", "V", "V", "V", "V", "V", "V", "V", "V", "V", "C", "C", "C", "C", "C", "C", "C", "C", "C", "C", "C", "C", "V", "V", "V", "V", "V", "V", "V", "V", "V", "V", "V", "V", "Pb", "Pb", "Pb", "Pb", "Pb", "Pb", "Pb", "Pb", "Pb", "Pb", "Pb", "Pb", "Pb", "Pb", "Pb", "Pb", "Pb", "Pb", "Pb", "Pb", "Pb", "Pb", "Pb", "Pb", "Pb", "Pb", "Pb", "Pb"], "positions_angstrom": [[1.454, 10.794, 16.411], [-2.878, 8.338, 16.431], [-1.471, 10.788, 16.407], [2.863, 8.309, 16.427], [-1.428, 5.808, 16.399], [-0.003, 8.33, 16.417], [4.321, 5.843, 16.426], [-0.008, 3.318, 16.414], [1.44, 5.826, 16.429], [-0.004, 13.291, 16.434], [-4.335, 10.818, 16.424], [2.885, 3.312, 16.402], [-2.88, 6.652, 14.28], [-1.442, 9.144, 14.303], [-0.002, 11.634, 14.28], [-1.442, 4.153, 14.287], [0.0, 6.65, 14.291], [1.442, 9.146, 14.296], [-0.0, 1.665, 14.302], [1.438, 4.155, 14.274], [2.877, 6.65, 14.307], [-4.325, 9.142, 14.303], [-2.883, 11.636, 14.29], [4.321, 4.154, 14.292], [1.437, 12.47, 13.155], [-2.884, 9.974, 13.16], [-1.443, 12.468, 13.155], [2.878, 9.976, 13.154], [-1.441, 7.482, 13.156], [-0.003, 9.973, 13.156], [4.316, 7.479, 13.158], [-0.003, 4.987, 13.153], [1.439, 7.482, 13.159], [5.758, 4.988, 13.16], [1.436, 2.492, 13.153], [2.879, 4.988, 13.157], [1.438, 10.804, 12.025], [-2.883, 8.313, 12.028], [-1.444, 10.803, 12.026], [2.877, 8.309, 12.028], [-1.44, 5.816, 12.026], [-0.003, 8.312, 12.029], [4.317, 5.817, 12.031], [-0.004, 3.32, 12.024], [1.44, 5.819, 12.027], [-0.001, 13.3, 12.028], [-4.324, 10.803, 12.029], [2.88, 3.322, 12.025], [-2.88, 6.651, 9.853], [-1.44, 9.145, 9.853], [0.0, 11.639, 9.853], [-1.44, 4.157, 9.853], [0.0, 6.651, 9.853], [1.44, 9.145, 9.853], [0.0, 1.663, 9.853], [1.44, 4.157, 9.853], [2.88, 6.651, 9.853], [-4.32, 9.145, 9.853], [-2.88, 11.639, 9.853], [4.32, 4.157, 9.853], [1.438, 10.81, 7.694], [-2.882, 8.315, 7.694], [-1.442, 10.809, 7.694], [2.878, 8.315, 7.694], [-1.442, 5.821, 7.694], [-0.002, 8.315, 7.694], [4.318, 5.821, 7.694], [-0.002, 3.327, 7.694], [1.438, 5.821, 7.694], [-0.002, 13.304, 7.694], [-4.322, 10.81, 7.694], [2.878, 3.327, 7.694], [1.438, 12.473, 6.545], [-2.882, 9.979, 6.545], [-1.442, 12.473, 6.545], [2.878, 9.979, 6.545], [-1.442, 7.484, 6.545], [-0.002, 9.979, 6.545], [4.318, 7.484, 6.545], [-0.002, 4.99, 6.545], [1.438, 7.484, 6.545], [5.758, 4.99, 6.545], [1.438, 2.496, 6.545], [2.878, 4.99, 6.545], [-2.882, 6.653, 5.5], [-1.442, 9.148, 5.5], [-0.002, 11.642, 5.5], [-1.442, 4.159, 5.5], [-0.002, 6.653, 5.5], [1.438, 9.148, 5.5], [-0.002, 1.665, 5.5], [1.438, 4.159, 5.5], [2.878, 6.653, 5.5], [-4.322, 9.148, 5.5], [-2.882, 11.642, 5.5], [4.318, 4.159, 5.5], [3.226, 11.688, 18.992], [2.528, 15.128, 19.102], [1.564, 19.017, 18.962], [0.813, 22.411, 19.105], [5.68, 16.292, 18.983], [-0.852, 14.65, 19.093], [-1.646, 18.118, 19.13], [2.016, 9.621, 21.625], [1.214, 13.2, 21.747], [0.428, 16.695, 21.654], [-0.463, 20.343, 21.67], [4.534, 13.859, 21.668], [3.646, 17.494, 21.638], [2.867, 21.017, 21.727], [3.213, 11.763, 24.27], [2.39, 15.326, 24.27], [1.567, 18.889, 24.27], [0.745, 22.452, 24.27], [5.682, 16.039, 24.27], [-0.901, 14.614, 24.27], [-1.724, 18.177, 24.27], [1.979, 9.625, 26.747], [1.156, 13.188, 26.747], [0.333, 16.751, 26.747], [-0.49, 20.314, 26.747], [4.447, 13.901, 26.747], [3.624, 17.464, 26.747], [2.802, 21.027, 26.747]]}, "structure_relaxed_by_DFT": {"cell_angstrom": [[5.76, 4.988, 0.0], [-5.76, 9.977, 0.0], [0.0, 0.0, 32.247]], "elements": ["Al", "Al", "Al", "Al", "Al", "Al", "Al", "Al", "Al", "Al", "Al", "Al", "V", "V", "V", "V", "V", "V", "V", "V", "V", "V", "V", "V", "C", "C", "C", "C", "C", "C", "C", "C", "C", "C", "C", "C", "V", "V", "V", "V", "V", "V", "V", "V", "V", "V", "V", "V", "Al", "Al", "Al", "Al", "Al", "Al", "Al", "Al", "Al", "Al", "Al", "Al", "V", "V", "V", "V", "V", "V", "V", "V", "V", "V", "V", "V", "C", "C", "C", "C", "C", "C", "C", "C", "C", "C", "C", "C", "V", "V", "V", "V", "V", "V", "V", "V", "V", "V", "V", "V", "Pb", "Pb", "Pb", "Pb", "Pb", "Pb", "Pb", "Pb", "Pb", "Pb", "Pb", "Pb", "Pb", "Pb", "Pb", "Pb", "Pb", "Pb", "Pb", "Pb", "Pb", "Pb", "Pb", "Pb", "Pb", "Pb", "Pb", "Pb"], "positions_angstrom": [[1.442, 10.802, 16.361], [-2.878, 8.33, 16.375], [-1.458, 10.796, 16.363], [2.861, 8.309, 16.375], [-1.43, 5.806, 16.351], [-0.007, 8.321, 16.357], [4.323, 5.84, 16.367], [-0.001, 3.318, 16.365], [1.439, 5.821, 16.375], [-0.008, 13.292, 16.367], [-4.344, 10.807, 16.372], [2.887, 3.32, 16.353], [-2.879, 6.651, 14.241], [-1.44, 9.143, 14.258], [0.001, 11.637, 14.24], [-1.439, 4.156, 14.25], [0.003, 6.65, 14.25], [1.444, 9.15, 14.253], [0.003, 1.666, 14.255], [1.442, 4.155, 14.235], [2.88, 6.649, 14.264], [-4.323, 9.143, 14.258], [-2.879, 11.639, 14.25], [4.322, 4.156, 14.244], [1.438, 12.472, 13.123], [-2.88, 9.974, 13.13], [-1.441, 12.47, 13.121], [2.882, 9.976, 13.123], [-1.438, 7.483, 13.125], [0.0, 9.974, 13.124], [4.32, 7.481, 13.129], [-0.002, 4.988, 13.121], [1.443, 7.482, 13.129], [5.761, 4.989, 13.127], [1.441, 2.492, 13.121], [2.881, 4.99, 13.123], [1.44, 10.807, 11.993], [-2.881, 8.315, 11.998], [-1.442, 10.806, 11.996], [2.879, 8.313, 11.998], [-1.44, 5.82, 11.994], [-0.001, 8.314, 11.998], [4.319, 5.822, 11.999], [-0.002, 3.324, 11.994], [1.44, 5.822, 11.996], [-0.0, 13.303, 11.994], [-4.322, 10.807, 11.998], [2.88, 3.325, 11.992], [-2.88, 6.651, 9.853], [-1.44, 9.145, 9.853], [0.0, 11.639, 9.853], [-1.44, 4.157, 9.853], [0.0, 6.651, 9.853], [1.44, 9.145, 9.853], [0.0, 1.663, 9.853], [1.44, 4.157, 9.853], [2.88, 6.651, 9.853], [-4.32, 9.145, 9.853], [-2.88, 11.639, 9.853], [4.32, 4.157, 9.853], [1.438, 10.81, 7.694], [-2.882, 8.315, 7.694], [-1.442, 10.809, 7.694], [2.878, 8.315, 7.694], [-1.442, 5.821, 7.694], [-0.002, 8.315, 7.694], [4.318, 5.821, 7.694], [-0.002, 3.327, 7.694], [1.438, 5.821, 7.694], [-0.002, 13.304, 7.694], [-4.322, 10.81, 7.694], [2.878, 3.327, 7.694], [1.438, 12.473, 6.545], [-2.882, 9.979, 6.545], [-1.442, 12.473, 6.545], [2.878, 9.979, 6.545], [-1.442, 7.484, 6.545], [-0.002, 9.979, 6.545], [4.318, 7.484, 6.545], [-0.002, 4.99, 6.545], [1.438, 7.484, 6.545], [5.758, 4.99, 6.545], [1.438, 2.496, 6.545], [2.878, 4.99, 6.545], [-2.882, 6.653, 5.5], [-1.442, 9.148, 5.5], [-0.002, 11.642, 5.5], [-1.442, 4.159, 5.5], [-0.002, 6.653, 5.5], [1.438, 9.148, 5.5], [-0.002, 1.665, 5.5], [1.438, 4.159, 5.5], [2.878, 6.653, 5.5], [-4.322, 9.148, 5.5], [-2.882, 11.642, 5.5], [4.318, 4.159, 5.5], [3.263, 11.665, 18.915], [2.626, 15.069, 18.971], [1.596, 19.033, 18.886], [0.898, 22.382, 18.976], [5.718, 16.283, 18.938], [-0.809, 14.585, 18.954], [-1.574, 18.084, 19.031], [1.996, 9.552, 21.492], [1.15, 13.263, 21.602], [0.364, 16.656, 21.494], [-0.498, 20.392, 21.5], [4.474, 13.907, 21.516], [3.586, 17.508, 21.498], [2.799, 21.098, 21.582], [3.238, 11.765, 24.015], [2.416, 15.328, 24.015], [1.593, 18.891, 24.015], [0.77, 22.454, 24.015], [5.707, 16.04, 24.015], [-0.876, 14.615, 24.015], [-1.699, 18.178, 24.015], [2.004, 9.627, 26.492], [1.181, 13.19, 26.492], [0.358, 16.753, 26.492], [-0.464, 20.316, 26.492], [4.473, 13.902, 26.492], [3.65, 17.466, 26.492], [2.827, 21.029, 26.492]]}, "work_of_adhesion_is_capped": "The calculated work to part is larger than the metal's own work of cohesion, so the work of adhesion is the latter. The work to part is the interface's, and a margin of under about 0.1 J/m² doesn't settle which would break first.", "run_times": ["search of a film's placings with PET-MAD (124 atoms): 123 s on 16 vCPUs (AMD EPYC).", "r²SCAN+rVV10 relaxation of a slab, 5 runs (28 to 124 atoms): 48 to 433 s each on 16 vCPUs (AMD EPYC, Intel Xeon)."]}